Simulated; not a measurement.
{"material": "amorphous SiO₂/largely crystalline HfO₂ with an oxide layer of 75% Sr and 25% Mg", "family": "dipole layers between amorphous silica and largely crystalline hafnia", "design": {"dopant": "Mg", "codopant": "Sr", "share": 75}, "added_cations_1e14_per_cm2": {"Mg": 1.81, "Sr": 5.44}, "method": "Learned potentials made this structure. NEP89 quenched the two films, and PET-MAD relaxed them, and then, with every mass set to 25 u, melted the middle of the stack at 5000 K, held it at 3200 K for 4.5 ps, cooled it to 1400 K in 9 ps and then to 100 K, and relaxed it. r²SCAN at 500 eV (PAW, Γ point, dipole correction) then relaxed it for up to 12 steps, towards 0.12 eV/Å. Atoms tagged 0 stayed where the potentials put them, and those tagged 2 moved as one body. The undoped stacks' and crystalline oxides' values were calculated beforehand in the DFT code, with the same PAW files. A threshold shift is the vacuum step of a blank, which is the same stack with a layer of HfO₂, less this stack's.", "check_against_measurements": "This method missed its check: for six elements, differences between mean shifts were 0.32 V off, where 0.25 was allowed and predicting no change gives 0.44. That supports a large change's direction, and not its size. The other quantities are unchecked. Measured with Sr alone, in other stacks: the most negative of five caps of unknown dose (Kirsch et al., Applied Physics Letters, 2008), whose shifts were 0.25 to 0.6 V in size (Sivasubramani et al., VLSI Symposium 2007).", "limits": "There is no silicon channel, gate metal or fixed charge, and the layer was put at the interface by hand. The potentials have no explicit long-range electrostatics. PET-MAD's energies favour large dipoles more than r²SCAN's do, so it probably exaggerates differences between layers. The slab's free faces can set its gap. The melt's height is fixed by an assumed volume for each oxide, which the added thickness mostly repeats.", "note": "This is one small glass. Its step scatters from glass to glass by 0.6 to 1.2 V, depending on the layer, so only the mean of many is a prediction. A state's shares are as the DFT code divides it among the atoms, and another division would give other shares.", "zero_of_the_shifts": "The blank only adds HfO₂ to HfO₂, which should shift nothing, yet its vacuum step lies 0.26 ± 0.05 V from that of the stack with no layer, for an unknown cause. So the zero of these shifts is unsure by about that much, and those from the blank were mostly more negative than the measured ones.", "threshold_shift_of_all_cells_V": {"mean": -1.016, "standard_error": 0.078, "cells": 127, "mean_from_the_stack_with_no_layer": -0.744}, "r2SCAN": {"vacuum_step_hafnia_less_silica_eV": 0.752, "slab_gap_eV": 3.218, "highest_filled_state_shares": {"O": 0.93, "Si": 0.0, "Hf": 0.03, "Sr": 0.04, "Mg": 0.0}, "lowest_empty_state_shares": {"O": 0.71, "Si": 0.25, "Hf": 0.0, "Sr": 0.03, "Mg": 0.01}, "threshold_shift_V": -2.041, "largest_force_left_eV_per_angstrom": 0.077, "dopants": {"Mg": {"effective_coordination_number": 3.46, "oxygen_bond_angstrom": 1.918, "share_of_its_oxygens_on_Si": 0.57, "share_of_its_oxygens_on_Hf": 0.43}, "Sr": {"effective_coordination_number": 5.46, "oxygen_bond_angstrom": 2.566, "share_of_its_oxygens_on_Si": 0.61, "share_of_its_oxygens_on_Hf": 0.43}}, "Si_O_Si_bridges": 43, "oxygens_on_one_Si": 10, "O_O_bonds": 0}, "structure_from_the_learned_potentials": {"cell_angstrom": [10.5, 10.5, 29.0], "elements": "O O O Si O Si Si Si Si O O O Si O O Si O O Si O Si O O Si O Si O Si O Si O O O O O Si O O Si O Si O O O O O O Si O O O O O O O Si O Si Si Si Si O Si O O O O O Si O O O O Hf O Hf Hf O O O O O O O O O Hf Hf O O O Hf O Hf O O O O Hf O Hf O O O Hf O Hf Hf O O O O Hf Hf Hf O Hf Hf O Hf O O O Hf Hf Hf O O O Hf O Hf O O O O O O O O Hf O O O O O O O Sr Sr O Mg O O Sr Mg Sr O Sr Sr", "tags": "1010011110010111110000110000100011111101010100100001000111101011010101002212212212222111212111222221221121112122122111121111221212211121211112221111111111111111", "positions_angstrom": [[2.696, 4.912, 10.382], [8.64, 5.703, 7.648], [2.146, 9.754, 9.343], [5.654, 4.928, 6.839], [6.681, 10.021, 8.948], [5.358, 0.367, 8.739], [1.542, 4.787, 14.511], [2.614, 5.734, 11.855], [1.436, 4.729, 9.368], [6.353, 4.644, 8.285], [8.553, 8.902, 7.53], [4.463, 2.227, 12.501], [1.719, 0.686, 8.63], [9.267, 1.786, 11.197], [9.319, 6.212, 11.43], [10.176, 0.58, 10.673], [4.752, 1.131, 10.052], [0.245, 10.254, 11.918], [2.967, 1.622, 6.06], [2.766, 3.223, 5.749], [8.082, 9.222, 9.028], [2.188, 3.916, 8.118], [7.922, 7.946, 10.005], [5.379, 1.276, 11.607], [8.873, 7.211, 5.501], [7.969, 4.474, 8.495], [9.904, 9.843, 5.489], [2.728, 4.519, 6.703], [0.598, 3.465, 14.662], [0.227, 0.651, 6.03], [0.451, 7.987, 6.871], [4.494, 1.259, 5.567], [8.75, 3.873, 12.387], [9.261, 10.161, 9.678], [8.103, 4.389, 10.048], [3.407, 8.769, 8.971], [0.965, 1.361, 9.901], [6.626, 6.326, 11.56], [8.563, 2.838, 6.107], [3.11, 9.783, 12.461], [8.208, 5.837, 6.078], [5.653, 10.222, 11.979], [2.876, 1.287, 7.654], [6.727, 2.226, 11.295], [8.455, 3.114, 7.721], [5.592, 3.574, 5.973], [1.775, 4.804, 12.854], [9.53, 8.482, 6.317], [0.432, 0.506, 7.646], [6.58, 5.996, 6.03], [1.726, 0.815, 5.368], [1.998, 7.147, 11.621], [4.114, 5.325, 6.964], [0.811, 6.047, 8.657], [7.326, 1.817, 5.692], [8.02, 7.274, 11.506], [4.184, 8.477, 10.383], [4.453, 9.086, 11.964], [5.548, 6.384, 12.838], [1.43, 6.865, 7.405], [8.132, 2.304, 12.224], [1.761, 5.754, 6.254], [9.351, 4.648, 11.081], [0.193, 4.181, 10.275], [8.563, 4.352, 5.422], [4.227, 5.575, 12.214], [5.712, 1.647, 7.806], [4.393, 9.712, 8.088], [5.797, 2.002, 6.235], [5.013, 7.911, 12.93], [2.737, 7.598, 8.035], [9.898, 2.016, 5.726], [8.234, 3.025, 21.818], [9.708, 10.024, 23.203], [0.378, 0.882, 15.299], [9.71, 3.024, 23.203], [1.871, 8.274, 22.1], [6.95, 8.276, 19.946], [0.504, 4.772, 23.571], [2.984, 6.524, 21.815], [9.671, 4.757, 19.683], [5.705, 6.526, 21.621], [8.563, 1.275, 23.632], [3.312, 4.774, 23.629], [8.232, 6.527, 21.819], [1.594, 6.939, 17.839], [5.496, 3.22, 19.502], [10.128, 2.481, 16.173], [0.503, 8.275, 23.574], [7.079, 6.507, 17.974], [5.704, 10.024, 21.622], [5.665, 9.852, 19.496], [4.33, 6.982, 17.793], [0.341, 6.473, 19.445], [0.457, 3.023, 21.615], [5.752, 1.274, 23.578], [2.986, 3.024, 21.815], [8.563, 8.276, 23.632], [4.458, 3.023, 23.205], [4.405, 8.264, 19.949], [7.121, 1.275, 22.107], [3.311, 1.275, 23.628], [3.496, 1.51, 15.725], [3.934, 2.449, 18.52], [7.123, 4.775, 22.105], [9.139, 8.381, 16.272], [5.57, 6.561, 19.399], [0.411, 9.942, 19.485], [0.455, 10.023, 21.616], [6.947, 4.773, 19.969], [0.455, 6.525, 21.616], [8.564, 4.777, 23.631], [8.286, 8.217, 18.065], [7.119, 8.276, 22.108], [1.873, 4.772, 22.1], [1.348, 1.278, 19.953], [3.051, 8.364, 18.442], [2.807, 1.194, 17.477], [1.657, 4.758, 19.866], [4.455, 10.024, 23.206], [1.702, 8.266, 20.019], [6.708, 3.144, 17.891], [4.46, 4.908, 19.495], [8.272, 4.719, 18.162], [1.872, 1.274, 22.099], [9.708, 6.525, 23.203], [9.715, 8.197, 19.531], [5.752, 4.773, 23.576], [1.266, 2.743, 17.57], [4.456, 6.523, 23.206], [5.707, 3.023, 21.621], [7.808, 1.258, 18.004], [9.571, 6.354, 17.821], [4.112, 10.178, 18.226], [3.31, 8.274, 23.627], [6.886, 9.846, 17.86], [0.503, 1.275, 23.571], [6.554, 1.248, 19.875], [9.243, 0.033, 18.698], [9.297, 2.669, 18.386], [0.467, 3.127, 19.484], [2.983, 10.024, 21.816], [8.232, 10.025, 21.819], [5.751, 8.274, 23.58], [8.842, 4.219, 16.283], [1.624, 9.904, 17.863], [8.222, 8.075, 12.842], [7.82, 1.62, 13.578], [5.072, 3.246, 14.795], [8.653, 5.742, 14.436], [0.68, 6.093, 14.951], [0.224, 7.196, 16.45], [8.39, 1.356, 16.183], [2.989, 4.552, 15.184], [2.986, 4.885, 17.613], [1.592, 8.958, 11.636], [8.916, 10.093, 14.463], [6.148, 5.544, 14.036], [5.226, 4.106, 10.554], [2.073, 1.357, 13.732]]}, "structure_after_r2SCAN": {"cell_angstrom": [10.5, 10.5, 29.0], "elements": "O O O Si O Si Si Si Si O O O Si O O Si O O Si O Si O O Si O Si O Si O Si O O O O O Si O O Si O Si O O O O O O Si O O O O O O O Si O Si Si Si Si O Si O O O O O Si O O O O Hf O Hf Hf O O O O O O O O O Hf Hf O O O Hf O Hf O O O O Hf O Hf O O O Hf O Hf Hf O O O O Hf Hf Hf O Hf Hf O Hf O O O Hf Hf Hf O O O Hf O Hf O O O O O O O O Hf O O O O O O O Sr Sr O Mg O O Sr Mg Sr O Sr Sr", "tags": "1010011110010111110000110000100011111101010100100001000111101011010101002212212212222111212111222221221121112122122111121111221212211121211112221111111111111111", "positions_angstrom": [[2.737, 4.95, 10.315], [8.64, 5.703, 7.648], [2.16, 9.755, 9.31], [5.654, 4.928, 6.839], [6.681, 10.021, 8.948], [5.354, 0.356, 8.724], [1.555, 4.609, 14.346], [2.621, 5.708, 11.813], [1.443, 4.731, 9.365], [6.353, 4.644, 8.285], [8.553, 8.902, 7.53], [4.518, 2.217, 12.451], [1.719, 0.686, 8.63], [9.279, 1.781, 11.152], [9.315, 6.194, 11.382], [10.179, 0.565, 10.656], [4.725, 1.095, 10.03], [0.223, 10.212, 11.887], [2.967, 1.622, 6.06], [2.766, 3.223, 5.749], [8.082, 9.222, 9.028], [2.188, 3.916, 8.118], [7.916, 7.925, 9.972], [5.415, 1.252, 11.56], [8.873, 7.211, 5.501], [7.969, 4.474, 8.495], [9.904, 9.843, 5.489], [2.728, 4.519, 6.703], [0.64, 3.274, 14.485], [0.227, 0.651, 6.03], [0.451, 7.987, 6.871], [4.494, 1.259, 5.567], [8.739, 3.837, 12.366], [9.264, 10.156, 9.655], [8.125, 4.375, 10.037], [3.419, 8.771, 8.95], [0.975, 1.353, 9.903], [6.599, 6.284, 11.503], [8.563, 2.838, 6.107], [3.131, 9.77, 12.387], [8.208, 5.837, 6.078], [5.683, 10.196, 11.923], [2.876, 1.287, 7.654], [6.747, 2.197, 11.174], [8.455, 3.114, 7.721], [5.592, 3.574, 5.973], [1.764, 4.685, 12.69], [9.53, 8.482, 6.317], [0.432, 0.506, 7.646], [6.58, 5.996, 6.03], [1.726, 0.815, 5.368], [1.999, 7.124, 11.607], [4.114, 5.325, 6.964], [0.811, 6.047, 8.657], [7.326, 1.817, 5.692], [7.999, 7.219, 11.46], [4.216, 8.455, 10.338], [4.478, 9.07, 11.916], [5.545, 6.366, 12.814], [1.43, 6.865, 7.405], [8.119, 2.284, 12.157], [1.761, 5.754, 6.254], [9.367, 4.623, 11.086], [0.21, 4.166, 10.266], [8.563, 4.352, 5.422], [4.218, 5.578, 12.195], [5.712, 1.647, 7.806], [4.397, 9.709, 8.048], [5.797, 2.002, 6.235], [5.022, 7.9, 12.893], [2.737, 7.598, 8.035], [9.898, 2.016, 5.726], [8.299, 2.715, 21.554], [9.772, 9.714, 22.938], [0.419, 0.684, 15.088], [9.774, 2.714, 22.938], [1.935, 7.964, 21.835], [7.018, 7.972, 19.665], [0.568, 4.462, 23.306], [3.048, 6.214, 21.551], [9.73, 4.47, 19.432], [5.769, 6.216, 21.357], [8.627, 0.965, 23.367], [3.376, 4.464, 23.365], [8.297, 6.217, 21.554], [1.673, 6.62, 17.618], [5.546, 2.913, 19.254], [10.147, 2.268, 15.969], [0.568, 7.964, 23.309], [7.136, 6.215, 17.679], [5.768, 9.714, 21.357], [5.715, 9.55, 19.244], [4.396, 6.667, 17.527], [0.403, 6.171, 19.201], [0.522, 2.713, 21.35], [5.816, 0.964, 23.314], [3.05, 2.714, 21.55], [8.628, 7.966, 23.367], [4.522, 2.713, 22.941], [4.473, 7.947, 19.688], [7.185, 0.965, 21.842], [3.375, 0.965, 23.364], [3.569, 1.299, 15.578], [3.963, 2.152, 18.32], [7.187, 4.465, 21.84], [9.152, 8.088, 16.0], [5.631, 6.254, 19.131], [0.476, 9.637, 19.224], [0.519, 9.713, 21.351], [7.013, 4.466, 19.691], [0.52, 6.214, 21.352], [8.628, 4.467, 23.366], [8.334, 7.94, 17.843], [7.183, 7.965, 21.844], [1.937, 4.462, 21.835], [1.428, 0.966, 19.656], [3.126, 8.052, 18.186], [2.831, 0.898, 17.291], [1.711, 4.446, 19.606], [4.519, 9.714, 22.941], [1.77, 7.97, 19.755], [6.717, 2.85, 17.604], [4.526, 4.607, 19.254], [8.318, 4.434, 17.937], [1.936, 0.964, 21.834], [9.773, 6.214, 22.938], [9.784, 7.9, 19.275], [5.817, 4.463, 23.311], [1.302, 2.473, 17.334], [4.52, 6.213, 22.941], [5.771, 2.713, 21.356], [7.853, 0.961, 17.775], [9.626, 6.08, 17.562], [4.146, 9.892, 18.008], [3.375, 7.964, 23.363], [6.929, 9.557, 17.603], [0.567, 0.965, 23.306], [6.61, 0.948, 19.609], [9.306, -0.276, 18.426], [9.325, 2.384, 18.155], [0.514, 2.832, 19.246], [3.047, 9.714, 21.551], [8.296, 9.715, 21.554], [5.815, 7.964, 23.316], [8.836, 3.954, 16.042], [1.659, 9.56, 17.573], [8.161, 8.024, 12.794], [7.731, 1.535, 13.457], [5.228, 3.043, 14.824], [8.568, 5.865, 14.587], [0.708, 5.92, 14.776], [0.336, 7.039, 16.274], [8.425, 1.105, 15.964], [3.02, 4.342, 14.971], [3.022, 4.564, 17.411], [1.579, 8.919, 11.684], [8.942, 9.944, 14.288], [6.147, 5.527, 14.004], [5.228, 4.101, 10.575], [2.14, 1.345, 13.617]]}, "run_times": ["melt and quench of 2 cells with the learned potential PET-MAD, 64 runs (160 atoms): 2,063 to 6,401 s each on 4 vCPUs (AMD EPYC, Intel Xeon).", "r²SCAN relaxation, 127 runs (160 atoms): 87 to 799 s each on 16 vCPUs (AMD EPYC, Intel Xeon).", "HSE06 single point, 4 runs (160 atoms): 402 to 529 s each on 16 vCPUs (AMD EPYC)."]}